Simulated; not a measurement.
{"formula": "K2HfCl2F4", "space_group": "C2/m", "property": "band gap", "method": {"name": "HSE06, without phonons or spin–orbit coupling, but for the values that name the coupling", "program": "our DFT code"}, "notes": ["The change that spin–orbit coupling makes to the gap is from HSE06 made self-consistent with it."], "values": {"band_gap_eV": 7.36, "gap_type": "direct", "valence_top_at": "Γ", "conduction_bottom_at": "Γ", "least_direct_gap_eV": 7.36, "band_gap_with_spin_orbit_eV": 7.29, "least_direct_gap_with_spin_orbit_eV": 7.29}, "structure": {"cell": {"a": 12.017, "b": 6.043, "c": 5.079, "beta": 94.13}, "sites": [["K", "4i", 0.3648, 0, 0.3545], ["Hf", "2a", 0, 0, 0], ["Cl", "4i", 0.1891, 0, 0.8236], ["F", "8j", 0.0488, 0.2395, 0.2503]], "relaxed_in": "r²SCAN", "starting_structure": "a calculated one from the Alexandria database"}, "ground_state": {"method": "r²SCAN", "program": "our DFT code", "energy_above_hull_meV_per_atom": 44, "band_gap_eV": 6.29, "band_gap_with_spin_orbit_eV": 6.21, "magnetic_order": "none"}, "repeats": [{"of": "relaxation and ground state", "report": ["VASP relaxed K₂HfCl₂F₄ again in r²SCAN, from our DFT code's structure but with its own starting spins, with VASP's own PAW files and energies of the elements. Our DFT code's values are in brackets.", "It has space group C2/m, with a = 11.999 Å (12.017 Å), b = 6.039 Å (6.043 Å), c = 5.081 Å (5.079 Å), β = 94.13° (94.13°), and no atom shifted by more than 0.002 Å within the cell.", "Formation energy: −3.230 eV per atom (−3.215).", "Volume: 20.40 Å³ per atom (20.44).", "Gap in HSE06: 7.33 eV (7.36).", "Gap in r²SCAN: 6.26 eV (6.29).", "For the gap, VASP ran HSE06 on a coarse k-mesh. Its gap is corrected by the change in our DFT code's from that mesh to the ground state's, which is under 0.01 eV."], "run_times": {"this_calculation": ["The learned potential PET-OMat, finite-difference Hessian to precondition DFT's relaxation (9 atoms): 8 s on 4 vCPUs (AMD EPYC).", "Our DFT code, HSE06 single point with band energies (9 atoms, 18 k-points, bands at 1 k-point): 9 s on 16 vCPUs (Intel Xeon)."]}}], "notes_on_the_results": {"on_the_method": {"known_error": "In our tests on 19 halides to which it gave over 6 eV, HSE06 was 2 eV narrower than the measured gap on average."}}, "run_times": {"this_property": ["Our DFT code, HSE06 single point with band energies, 2 runs (9 atoms, 30 k-points): 13 s (bands at 5 k-points) and 16 s (bands at 1 k-point) on 16 vCPUs (Intel Xeon).", "Our DFT code, HSE06+SOC single point with band energies (9 atoms, 30 k-points, bands at 1 k-point): 95 s on 16 vCPUs (Intel Xeon).", "Together these used 33 vCPU-minutes."]}}